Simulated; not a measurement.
{"formula": "C11H11CdN3O8", "space_group": "P-1", "property": "point defect", "of": {"defect": "C vacancy", "site": ["C", "2i", 0.3287, 0.5348, 0.0881]}, "method": {"name": "r²SCAN+rVV10 supercell at one k-point, searched from several starting structures in PBEsol, corrected for its size, and set against HSE06's band edges", "program": "VASP 6.6.1, with our DFT code for the band edges and the permittivity, and pydefect 0.10.1 for the correction"}, "notes": ["Only the nearest neighbours are listed, so longer bonds may be left out.", "The remaining notes are on the crystal's structure and ground state.", "The gap in r²SCAN+rVV10 is typically 20 to 30% too narrow, by our tests."], "caution": "Some of these results are doubtful; see the notes after them.", "structure": {"cell": {"a": 8.944, "b": 9.408, "c": 9.417, "alpha": 115.02, "beta": 103.81, "gamma": 101.1}, "sites": [["Cd", "2i", 0.0336, 0.1915, 0.4623], ["C", "2i", 0.1176, 0.9138, 0.2826], ["C", "2i", 0.1411, 0.6769, 0.0425], ["C", "2i", 0.1487, 0.434, 0.7934], ["C", "2i", 0.1916, 0.7822, 0.215], ["C", "2i", 0.2083, 0.5524, 0.9783], ["C", "2i", 0.3153, 0.7686, 0.3255], ["C", "2i", 0.3008, 0.7562, 0.6918], ["C", "2i", 0.3287, 0.5348, 0.0881], ["C", "2i", 0.3408, 0.0186, 0.776], ["C", "2i", 0.3816, 0.6453, 0.2588], ["C", "2i", 0.4889, 0.0038, 0.8341], ["O", "2i", 0.0419, 0.4525, 0.6941], ["O", "2i", 0.0488, 0.9636, 0.1879], ["O", "2i", 0.1291, 0.9738, 0.4341], ["O", "2i", 0.1372, 0.3691, 0.3728], ["O", "2i", 0.2046, 0.3159, 0.743], ["O", "2i", 0.217, 0.1729, 0.1092], ["O", "2i", 0.4053, 0.2464, 0.4907], ["O", "2i", 0.4651, 0.5042, 0.6768], ["N", "2i", 0.2242, 0.8629, 0.6879], ["N", "2i", 0.4611, 0.8382, 0.7801], ["N", "2i", 0.5133, 0.6302, 0.3724], ["H", "2i", 0.0476, 0.6912, 0.9575], ["H", "2i", 0.0634, 0.4208, 0.3343], ["H", "2i", 0.1451, 0.1427, -0.0021], ["H", "2i", 0.1637, 0.0841, 0.1273], ["H", "2i", 0.177, 0.315, 0.2821], ["H", "2i", 0.2465, 0.6228, 0.6295], ["H", "2i", 0.3098, 0.1276, 0.7887], ["H", "2i", 0.3583, 0.8527, 0.4594], ["H", "2i", 0.381, 0.4378, 0.0411], ["H", "2i", 0.3914, 0.9054, 0.0887], ["H", "2i", 0.4495, 0.2104, 0.1964]], "relaxed_in": "r²SCAN+rVV10", "starting_structure": "a measured one from the Crystallography Open Database"}, "values": {"stable_charges": null, "transition_levels": null, "formation_energy_with_fermi_level_at_valence_band_top_eV": null, "formation_energy_with_fermi_level_in_mid_gap_eV": null}, "ground_state": {"method": "r²SCAN+rVV10", "program": "our DFT code", "energy_above_hull_meV_per_atom": 261, "magnetic_order": "none"}, "notes_on_the_results": {"notes": ["Charges from +2 to −2 were calculated, in a supercell of 68 atoms whose images lie 8.9 Å apart. There, at one mean-value k-point, away from Γ, VASP relaxed ten defect structures with PBEsol, and then, with r²SCAN+rVV10, the best at each charge that the defect held. A relaxation stops, often at its first step in the second functional, once it is predicted to gain under 4 meV more in the first or 8 meV in the second, and that gain is counted. One that runs out of steps may have up to 50 meV left. The size correction (after Kumagai and Oba) uses a static permittivity of 4.0 to 4.7 by axis. Of two sites it is on the one that is lowest at a charge of 0, by 0.52 eV in PBEsol. Its other charges were started only there, and on another site its levels may differ. Of the eleven sites that C has, only three were calculated.", "The band edges are HSE06's, by our DFT code, 3.1 eV apart. Aligned by the mean electrostatic potential, HSE06's valence-band top lies 0.40 eV below r²SCAN+rVV10's, and its conduction-band bottom 0.49 eV above r²SCAN+rVV10's, whose gap is 2.23 eV with the supercell's settings. Unless it is said below, a deep level stays put while those edges move, so its depth changes by that edge's shift.", "The defect's levels aren't settled, since at a charge of +2 the whole cell rearranged. Started from the same rearrangement, the perfect supercell gains nothing that matters in PBEsol, so the rearrangement is the defect's own, and reaches too far for this cell.", "The study goes on without counting those runs of the defect, so none of the numbers below is settled. That leaves no calculated state at a charge of +2, though one there may be stable. It may lie far lower, so any formation energy below may be far too high, and any charge beyond those that were calculated is a guess. As the Fermi level rises through the gap, the defect's charge goes from 0 to −2. (0/−2) lies 2.63 eV above the valence-band top and 0.49 eV below the conduction-band bottom. It takes more than one electron at once, but there the charge −1 lies 0.01 eV higher, so near that a negative U isn't shown.", "At a charge of 0, one H atom nearby moves 2.1 Å, into the empty site, and then has 1 C at 1.11 Å, and 3 atoms have between them formed 1 C–H bond of 1.11 Å and 1 C–C bond of 1.53 Å. At a charge of −2, one O atom nearby moves 2.2 Å, and then has 1 N at 1.25 Å, while one other O atom moves 1.9 Å towards the site, and 4 atoms have between them formed 1 C–H bond of 1.10 Å and 1 C–C bond of 1.46 Å.", "Formation energy, not settled: 1.36 eV with the Fermi level in mid-gap (1.36 eV at the valence-band top and 0.37 eV at the conduction-band bottom), with a chemical potential, counted from the element at 0 K, of 0.00 eV for C, in equilibrium with elemental C, solid NH₄CH₂O₂N from the Materials Project, solid NH₄HCO₃ from the Materials Project and solid (NH₄)₄(CO₃)(HCO₃)₂·H₂O from the Materials Project. By these energies the crystal can't form from H₂, N₂ and O₂ at 1000 K and 1 bar (−0.71 eV for H, −1.03 eV for N and −1.10 eV for O), so, of the growths that its competing phases allow, the one that needs the least of those gases is taken, whether or not it is the best. These energies put the crystal 261 meV per atom above its competing phases of other formulas, so it is taken as level with them, which narrows the chemical potentials' range or fixes them.", "At a charge of −2 the defect can capture a hole from the valence-band top, which frees 2.62 eV. Its luminescence isn't settled, since its levels aren't, so these numbers are only for information. The atoms then move, by 1.7 amu^½ Å in mass-weighted distance, and give 0.36 eV to phonons, so the emission peaks at 2.25 eV. Of that relaxation, 0.17 eV is the correction for the cell's size, mostly for the ions' polarisation beyond it. The motion and its forces are only those within the cell. By the forces that set off that motion, the phonons' mean energy is 142 meV, and so the Huang–Rhys factor is 2.6. That makes the band 0.54 eV wide at half its height in the cold, and 0.54 eV at 300 K. The two states' parabolas cross 3.5 eV up, which is the classical barrier to capture without light. Any error in HSE06's gap passes into these energies. This capture is at the level (−1/−2), 2.62 eV above the valence-band top and 0.50 eV below the conduction-band bottom. That isn't among the levels above, since the state at a charge of −1 misses being stable by 0.01 eV where it comes nearest. In that state, with one unpaired electron and 68% of the atoms' spin on five C, one O atom nearby moves 2.2 Å, and then has 1 N at 1.26 Å, while one other O atom moves 2.0 Å towards the site, and 4 atoms have between them formed 1 C–H bond of 1.11 Å and 1 C–C bond of 1.46 Å.", "At a charge of +2 at least one starting structure didn't settle, or rearranged the whole cell, and is left out. It didn't settle on every site, so a lower one may have been missed.", "These further numbers aren't settled. A state at a charge of +2 isn't counted, since the whole cell rearranged. If it is counted, then by r²SCAN+rVV10's own states, at +2, 0, −1 and −2, (+2/0) lies 0.72 eV above the valence-band top.", "The remaining notes are on the crystal's structure and ground state.", "Its volume ends 7% smaller than in the measured structure from which it began. The calculation leaves out thermal and zero-point expansion."], "on_the_method": {"known_error": "This sort of defect wasn't checked systematically, but donors' levels deeper than 0.1 eV were 0.4 eV from measured ones on average, and anion vacancies' 0.6 eV; formation energies were 0.5 eV off for Schottky and Frenkel pairs, nearly all in halides, and a like calculation of neutral oxygen vacancies was 0.8 eV off."}}, "run_times": {"this_property": ["Our DFT code, r²SCAN single point, 2 runs (68 atoms): 13 s (18 k-points) and 32 s (64 k-points) on 16 vCPUs (AMD EPYC).", "Our DFT code, r²SCAN single point with band energies, 3 runs (68 atoms): from 19 s (36 k-points, bands at 4 k-points) to 34 s (18 k-points, bands at 76 k-points) on 16 vCPUs (AMD EPYC), summing to 81 s.", "Our DFT code, HSE06 single point with band energies (68 atoms, 18 k-points, bands at 5 k-points): 6.2 min on 32 vCPUs (AMD EPYC).", "Our DFT code, r²SCAN DFPT Γ-point phonons, permittivity and Born charges with their ground state (68 atoms, 3×3×3 k-mesh, further k-points of its own for the field's response): 5.8 min on 16 vCPUs (AMD EPYC).", "pydefect, finite-size charge corrections, 13 runs: 2 to 3 s each on 4 vCPUs, summing to 30 s.", "Its runs, timed or not, include those on the perfect crystal, and any on an element, but not those behind its hull of competing phases."]}}